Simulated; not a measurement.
{"formula": "Ba3IrO7", "space_group": "P4/mbm", "property": "surface energy and work function", "of": {"face": "(3 0 1)", "termination": "2 O, with Ba at 0.12 Å beneath it as cut"}, "method": {"name": "r²SCAN on a slab", "program": "dft", "known_error": "In our r²SCAN tests on four faces of Fe and Ni, work functions were 0.25 to 1.0 eV too low, and Fe's mean surface energy matched measurement; other magnets' are untested."}, "notes": ["The slab was started in the crystal's magnetic order, and no other was tried at the face.", "The surface stress is rough: in our test on one face of a metal, it went from 0.8 to 1.9 N/m with the mesh and the thickness.", "The moments are sizes, for each element's outermost atoms, however deep those lie. Each is within a sphere whose radius is about 0.4 of its atom's shortest bond, so a change in that bond at the face changes the value by that alone.", "The cut breaks 21.8 Ba–O (2.67 to 2.91 Å) and 2.7 Ir–O (1.86 to 1.88 Å) bonds per nm², for the two new faces together.", "The slab is bare and stoichiometric. A learned potential (PET-OMat) chose its cut and starting positions, from which r²SCAN relaxed it, with its middle held. A reconstruction may have been missed, and no other thickness was tried.", "The values leave out spin–orbit coupling.", "The remaining notes are on the crystal's structure and ground state.", "Without a U, r²SCAN can turn an insulating oxide or halide with moments into a metal.", "The magnetic orders were compared without spin–orbit coupling, which is strong on Ir, and can change which is lowest.", "r²SCAN can give a metal moments that are too large, or that the real one lacks, and can choose the wrong order."], "caution": "Some of these results are doubtful; see the notes after them.", "structure": {"cell": {"a": 7.833, "c": 5.663}, "sites": [["Ba", "2a", 0, 0, 0], ["Ba", "4h", 0.1833, 0.6833, 0.5], ["Ir", "2d", 0, 0.5, 0], ["O", "2b", 0, 0, 0.5], ["O", "4g", 0.1701, 0.6701, 0], ["O", "8k", 0.3829, 0.8829, 0.2364]], "relaxed_in": "r²SCAN", "starting_structure": "a calculated one from the Alexandria database", "slab": {"atoms": 110, "thickness_A": 11.9, "surface_cell": {"a": 7.83, "b": 18.71, "gamma": 90.0}}}, "values": {"surface_energy_J_per_m2": 0.55, "work_function_eV": 4.61, "tensile_surface_stress_averaged_over_directions_N_per_m": 0.1, "outer_atoms_move_out_from_slab_middle_A": {"O": {"least": -0.48, "greatest": 0.01}}, "moment_within_spheres_of_topmost_atoms_μB": {"Ir": 0.65}, "their_moment_within_spheres_in_the_crystal_μB": {"Ir": 0.43}}, "ground_state": {"method": "r²SCAN", "program": "dft", "energy_above_hull_meV_per_atom": 112, "magnetic_order": "ferromagnetic", "kind_of_order_is_decided_in_this_method": false}, "notes_on_the_results": {"notes": ["Relaxing forms new O–O bonds of 1.24 Å.", "It moves O atoms by up to 2.5 Å, so the values are of a face that has rearranged, and may no longer end as it was cut.", "The remaining notes are on the crystal's structure and ground state.", "The magnetic order is undecided, since the lowest states are too close to rank with confidence."]}, "run_times": {"this_property": ["The learned potential PET-OMat, first guess at the structure, which DFT may not use (22 atoms): 13 s on 4 vCPUs (Intel Xeon).", "The learned potential PET-OMat, screening and relaxations of candidate slabs, 6 runs: from 8 s (at most 96 atoms) to 11 min (at most 96 atoms, 9 faces) on 16 vCPUs, summing to 31 min.", "r²SCAN relaxation in a fixed cell, 5 runs (spin-polarised, cell with vacuum): from 85 s (44 atoms, 25 k-points, 6 steps) to 11 min (110 atoms, 10 k-points, 11 steps) on 16 vCPUs (AMD EPYC), summing to 23 min.", "r²SCAN single point, 8 runs (spin-polarised): from 35 s (22 atoms, 588 k-points) to 11 min (110 atoms, 21 k-points, cell with vacuum) on 16 vCPUs, summing to 26 min.", "Together these used 21 vCPU-hours.", "These runs were for 5 cuts of its faces together."]}}